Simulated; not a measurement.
{"subject": "SiGe with O on 3.12% of the Si sites (7.3×10²⁰ cm⁻³)", "series": ["Dopants on 3.12% of the Si sites of SiGe (7.3×10²⁰ cm⁻³)", "O on Si in SiGe"], "host": {"name": "SiGe", "space_group": "F-43m", "conventional_vectors_ang": {"a": [5.547, 0.0, 0.0], "b": [0.0, 5.547, 0.0], "c": [0.0, 0.0, 5.547]}, "about": "Its lattice was relaxed beforehand in our DFT code, with r²SCAN. It's an ordered model of an alloy whose real crystals are usually disordered.", "conduction_edge_at": "0.83 of the way from Γ to X", "valence_edge_at": "Γ"}, "cell": {"about": "One neutral dopant in a periodic cell with the undoped lattice, so the dopants form an ordered array, all of them substitutional, with no pairs, clusters or compensating defects. It doesn't show whether so much can be dissolved, or how much of it would be active in a real sample. In particular, one neutral dopant can't form a negative DX centre by taking another's electron.", "formula": "Ge32Si31O", "nearest_dopants_apart_ang": 11.1, "vectors_ang": [[11.094, 0.0, 0.0], [0.0, 11.094, 0.0], [0.0, 0.0, 11.094]]}, "structure": {"method": "r²SCAN in VASP 6.6.1 (our patched build), on a k-mesh of 3×3×3, through Γ, with our own optimiser. PBEsol first relaxed 6 starts with no symmetry in a cell of 64 atoms: the dopant on its site, with its neighbours moved out or in, with a bond broken in either of two ways, and shaken. r²SCAN then relaxed the lowest few there, each with the symmetry that it nearly had, and the best once more with no symmetry and a bond stretched. A form with less symmetry is taken only if it's lower by about 0.03 eV. In r²SCAN, a dopant whose valence differs from the replaced atom's began with a moment, and unless one is given lost it, or was lower without it. A hybrid's own relaxation, which wasn't run, might trap a carrier that this leaves free.", "known_error": "The search can miss a lower form for a dopant with two or more spare electrons. ", "site": "Si site, beside 4 Ge", "point_group": "3m", "keeps_the_site's_symmetry": false, "dopant's_move_ang": 0.7, "bonds_ang": ["Ge 2.048", "Ge 2.048", "Ge 2.048", "Ge 3.004"], "the_replaced_atom's_bonds_ang": ["Ge 2.402", "Ge 2.402", "Ge 2.402", "Ge 2.402"], "atoms_near_the_dopant_ang": ["O 0.000 0.000 0.000", "Ge -0.918 -0.918 -1.584", "Ge -0.918 1.584 0.918", "Ge 1.584 -0.918 0.918", "Ge 1.734 1.734 -1.734", "Si 0.359 -2.378 2.378", "Si -2.378 0.359 2.378", "Si -2.378 -2.378 -0.359", "Si 0.423 3.101 2.304", "Si 0.423 -2.304 -3.100", "Si 3.101 0.423 2.304", "Si 3.101 -2.304 -0.423", "Si -2.304 0.423 -3.100", "Si -2.304 3.101 -0.423", "Ge -3.788 -0.999 0.999", "Ge -0.999 -3.788 0.999", "Ge -0.999 -0.999 3.788"], "other_forms": [{"energy_over_it_eV": 0.04, "site": "Si site, beside 4 Ge", "point_group": "mm2", "keeps_the_site's_symmetry": false, "dopant's_move_ang": 0.64, "bonds_ang": ["Ge 1.911", "Ge 1.911", "Ge 2.761", "Ge 2.761"]}, {"energy_over_it_eV": 0.1, "site": "Si site, beside 4 Ge", "point_group": "-43m", "keeps_the_site's_symmetry": true, "dopant's_move_ang": 0.0, "bonds_ang": ["Ge 2.224", "Ge 2.224", "Ge 2.224", "Ge 2.224"]}], "notes": ["Another site or form lies close, and the other methods might prefer it."]}, "lattice_strain": {"method": "r²SCAN in VASP 6.6.1 (our patched build): the doped cell's stress, less the undoped cell's and corrected for the plane waves' cutoff and the forces left on its atoms, over the host's stiffness. This is the strain that would free the cell, to first order, averaged over the dopant's orientations. It includes the free carriers' own effect. The bands below are at the undoped lattice, and the gap's further change is the undoped host's under this strain, in r²SCAN.", "known_error": "Against measured lattices, for 17 dopants in Si, Ge, diamond, GaAs, GaSb and two oxides, the median error in the strain over the dopants' density was 0.25 Å³, or 9%, with every sign right, which passed our check. In those oxides, Nb's in SrTiO₃ was 1% too large, and Sn's in In₂O₃ 37% too small. It has no layered host.", "mean_linear_strain_percent": -0.326, "linear_strain_over_the_dopants'_density_ang3": -4.45, "gap's_further_change_eV": -0.015}, "bands": {"method": "Each method is a self-consistent run in VASP 6.6.1 (our patched build) on the structure above, with a Gaussian smearing of 0.08 eV and no spin–orbit coupling. Our own script unfolds its orbitals by projecting them on the host's Bloch states. A doped cell's band edge is where most of the weight of the host's edge state has gone, so the dopant's own states may lie in the gap beyond it. Where the dopant splits degenerate states, an edge or valley is the mean of those that fold onto one k-point of the cell. Changes are from the same cell with no dopant, and an edge's own shift is against the mean potential at the cores of the host's atoms beyond the dopant's neighbours. A share on an atom is that of the weight within all the atoms' spheres. Carriers count as free where over half of their orbital (or 35%, if that gives a whole number of them) lies on the host's few states nearest the edge, or nearly all on its nearest dozen, and the edge itself holds some. Two filled orbitals that share one such state evenly count as one. The plane waves reach 430 eV, with the PAW files Ge_GW, O_GW and Si_GW. Levels are from the doped cell's valence edge, and their ranges are over the k-points that were run. The dopant's own are the states with over a quarter of their weight on it, within the energies that were looked at.", "known_error": "Which of a dopant's carriers are bound, and its own levels, weren't checked against measurements, and one dopant in a cell can't be a mixture of charge states. Mo on 6.25% of In₂O₃'s In sites has no free electrons here in HSE06, though measured Mo-doped films have 2 to 5×10²⁰ cm⁻³. In our tests on F in ZnO and Al in Si, a cutoff of 620 eV with finer grids moved the meta-GGAs' change of gap, Fermi level and mass by at most 1%. For Al in 54 atoms of Si, a finer k-mesh moved HSE06's by 3%, 1% and under 1%. The array's shape matters. For 147 dopants in two shapes of cell, scaled to one concentration, r²SCAN's change of gap differed by a median of 0.012 eV (28% of it), and for one in ten by over 0.04 eV, or more than its own size.", "HSE06, a screened hybrid": {"k_mesh": "2×2×2, shifted off Γ", "spin": "It was run without spin.", "outcome": "It gives no free carriers.", "undoped_gap_eV": 1.091, "gap_change_eV": 0.211, "conduction_edge": {"shift_eV": 0.105, "weight_kept_percent": 80, "on_the_dopant_percent": 1.1, "split_between": [{"shift_eV": -0.222, "weight_percent": 10}, {"shift_eV": 0.105, "weight_percent": 80}]}, "valence_edge": {"shift_eV": -0.106, "weight_kept_percent": 84, "on_the_dopant_percent": 1.5}, "gap_between_the_cell's_filled_and_empty_bands_at_the_k_points_run_eV": 0.487, "next_valleys": [{"band": "conduction", "at": "L", "from_the_edge_when_undoped_eV": 0.427, "change_eV": -0.013}], "impurity_bands_in_the_gap": [{"range_at_its_few_k_points_eV": [0.58, 1.19], "on_the_dopant_percent": 5, "on_its_neighbours_percent": 44, "can_hold_electrons": 2}], "energies_looked_at_eV": [-1.2, 3.1], "notes": ["The cell's own gap is narrower than that between these edges, since other states lie between them.", "Its k-mesh is too coarse to give a wide band's mean level or filling, and may part one such band into several entries."]}, "r²SCAN, a meta-GGA": {"k_mesh": "6×6×6, shifted off Γ", "spin": "It was run without spin.", "outcome": "It gives no free carriers.", "undoped_gap_eV": 0.774, "gap_change_eV": 0.224, "conduction_edge": {"shift_eV": 0.103, "weight_kept_percent": 80, "on_the_dopant_percent": 1.1, "split_between": [{"shift_eV": -0.24, "weight_percent": 8}, {"shift_eV": 0.103, "weight_percent": 80}]}, "valence_edge": {"shift_eV": -0.121, "weight_kept_percent": 81, "on_the_dopant_percent": 1.9, "split_between": [{"shift_eV": -0.121, "weight_percent": 81}, {"shift_eV": 0.606, "weight_percent": 9}]}, "gap_between_the_cell's_filled_and_empty_bands_at_the_k_points_run_eV": 0.208, "next_valleys": [{"band": "conduction", "at": "L", "from_the_edge_when_undoped_eV": 0.421, "change_eV": -0.012}], "impurity_bands_in_the_gap": [{"mean_eV": 0.7, "range_eV": [0.26, 0.86], "filled_percent": 0, "on_the_dopant_percent": 5, "on_its_neighbours_percent": 44, "can_hold_electrons": 2}], "energies_looked_at_eV": [-1.1, 2.1], "notes": ["The cell's own gap is narrower than that between these edges, since other states lie between them."]}, "TASK, a meta-GGA made for band gaps": {"k_mesh": "6×6×6, shifted off Γ", "spin": "It was run without spin.", "outcome": "It gives no free carriers.", "undoped_gap_eV": 1.106, "gap_change_eV": 0.217, "conduction_edge": {"shift_eV": 0.098, "weight_kept_percent": 81, "on_the_dopant_percent": 1.1}, "valence_edge": {"shift_eV": -0.119, "weight_kept_percent": 82, "on_the_dopant_percent": 1.9, "split_between": [{"shift_eV": -0.119, "weight_percent": 82}, {"shift_eV": 0.765, "weight_percent": 8}]}, "gap_between_the_cell's_filled_and_empty_bands_at_the_k_points_run_eV": 0.328, "next_valleys": [{"band": "conduction", "at": "L", "from_the_edge_when_undoped_eV": 0.541, "change_eV": -0.009}], "impurity_bands_in_the_gap": [{"mean_eV": 0.88, "range_eV": [0.44, 1.04], "filled_percent": 0, "on_the_dopant_percent": 6, "on_its_neighbours_percent": 45, "can_hold_electrons": 2}], "energies_looked_at_eV": [-1.0, 2.5], "notes": ["The cell's own gap is narrower than that between these edges, since other states lie between them."]}, "LAK, a meta-GGA made for gaps and bonding": {"k_mesh": "6×6×6, shifted off Γ", "spin": "It was run without spin.", "outcome": "It gives no free carriers.", "undoped_gap_eV": 1.112, "gap_change_eV": 0.195, "conduction_edge": {"shift_eV": 0.092, "weight_kept_percent": 81, "on_the_dopant_percent": 1.1}, "valence_edge": {"shift_eV": -0.103, "weight_kept_percent": 83, "on_the_dopant_percent": 1.7}, "gap_between_the_cell's_filled_and_empty_bands_at_the_k_points_run_eV": 0.311, "next_valleys": [{"band": "conduction", "at": "L", "from_the_edge_when_undoped_eV": 0.451, "change_eV": -0.002}], "impurity_bands_in_the_gap": [{"mean_eV": 0.1, "range_eV": [-0.17, 0.21], "filled_percent": 100, "on_the_dopant_percent": 9, "on_its_neighbours_percent": 40, "can_hold_electrons": 2}, {"mean_eV": 0.92, "range_eV": [0.52, 1.07], "filled_percent": 0, "on_the_dopant_percent": 5, "on_its_neighbours_percent": 47, "can_hold_electrons": 2}], "energies_looked_at_eV": [-1.1, 2.4], "notes": ["The cell's own gap is narrower than that between these edges, since other states lie between them."]}, "agreement": "The methods agree on the number of free carriers. At the undoped lattice the gap widens in HSE06, r²SCAN, TASK and LAK."}, "run_times": ["PBEsol relaxation of a doped cell in VASP, 6 runs (64 atoms): 253 to 489 s each on 8 vCPUs (AMD EPYC, Intel Xeon).", "r²SCAN relaxation of a doped cell in VASP, 4 runs (64 atoms): 331 to 2,008 s each on 16 vCPUs (AMD EPYC, Intel Xeon).", "r²SCAN relaxation of a doped cell in VASP, 2 runs (64 atoms): 996 to 2,097 s each on 32 vCPUs (AMD EPYC).", "r²SCAN bands of the doped cell in VASP (64 atoms): 1,036 s on 32 vCPUs (AMD EPYC).", "r²SCAN stress of the doped cell in VASP (64 atoms): 1,525 s on 32 vCPUs (AMD EPYC).", "r²SCAN stress of the undoped cell in VASP (64 atoms): 699 s on 16 vCPUs (AMD EPYC).", "r²SCAN bands of the undoped cell in VASP (64 atoms): 700 s on 32 vCPUs (AMD EPYC).", "TASK bands of the doped cell in VASP (64 atoms): 959 s on 32 vCPUs (AMD EPYC).", "TASK bands of the undoped cell in VASP (64 atoms): 492 s on 32 vCPUs (AMD EPYC).", "LAK bands of the doped cell in VASP (64 atoms): 1,244 s on 32 vCPUs (AMD EPYC).", "LAK bands of the undoped cell in VASP (64 atoms): 863 s on 32 vCPUs (AMD EPYC).", "HSE06 bands of the doped cell in VASP (64 atoms): 2,369 s on 32 vCPUs (AMD EPYC).", "HSE06 bands of the undoped cell in VASP (64 atoms): 1,522 s on 32 vCPUs (AMD EPYC)."]}